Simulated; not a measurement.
{"formula": "BaIr2Sn2", "space_group": "I4/mmm", "property": "Mössbauer parameters", "of": {"nucleus": "193Ir"}, "method": {"name": "r²SCAN", "program": "dft", "known_error": "These runs use's own PAW data, which differ from the ground state's."}, "notes": ["Spin–orbit coupling is left out, which can move the gradients at and beside Ir and Sn. In our tests it moved some heavy elements' by next to nothing, and Bi's in Bi₂Se₃ by over half."], "caution": "The crystal's structure or ground state is in some doubt; see the notes after the results.", "structure": {"cell": {"a": 4.614, "c": 10.944}, "sites": [["Ba", "2a", 0, 0, 0], ["Ir", "4e", 0, 0, 0.3857], ["Sn", "4d", 0, 0.5, 0.25]], "relaxed_in": "r²SCAN", "starting_structure": "a calculated one from the Open Quantum Materials Database"}, "values": {"sites": {"Ir": {"isomer_shift_mm_per_s": 0.86, "quadrupole_splitting_mm_per_s": -0.64, "Vzz_1e21_V_per_m2": -4.14, "asymmetry": 0, "Vzz_axis": "along c (towards a neighbouring Ir)"}}}, "ground_state": {"method": "r²SCAN", "program": "dft", "energy_above_hull_meV_per_atom": 75, "magnetic_order": "none"}, "notes_on_the_results": {"notes": ["The parameters are for atoms at rest. Velocities are for the γ ray of 73 keV. The splitting has the sign of eQVzz, for the ground level's tabulated quadrupole moment Q of +751 mb (Stone, IAEA, INDC(NDS)-0833, 2021).", "At Ir, a coarser mesh of k-points changes the quadrupole splitting by 0.09 mm/s.", "By Löwdin's projections in the DFT code, Ir's d orbitals hold 8.10 electrons, and dxy + dx²−y² − (dxz + dyz)/2 − dz² is +0.11, with z along the axis of Vzz. These counts move charge from anions to cations, so they compare only between sites with like neighbours, and to about 0.03 electron. A positive imbalance makes Vzz more positive, but uneven p orbitals, which aren't counted, often outweigh it.", "The isomer shift is against Ir metal, from the density at the nucleus by a straight line that is fitted to the measured shifts of 7 sites. So few sites make the known error itself unsure, and five of them are complex ions, which we calculated in salts of our own choice.", "The remaining notes are on the crystal's structure and ground state.", "Another structure of this formula, one from OQMD in space group P4/nmm, lies 61 meV per atom below the crystal."]}, "run_times": {"this_property": ["r²SCAN single point with electric field gradients (5 atoms, 3,888 k-points): 54 s on 4 vCPUs (Intel Xeon).", "r²SCAN single point with electric field gradients on a coarser k-mesh as a check (5 atoms, 1,600 k-points): 26 s on 4 vCPUs (Intel Xeon).", "r²SCAN single point (5 atoms, 864 k-points): 19 s on 4 vCPUs (Intel Xeon).", "Together these used 6.6 vCPU-minutes."]}}